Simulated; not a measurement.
{"formula": "CaRh6Zn5", "space_group": "Immm", "property": "electric field gradients and quadrupole couplings", "method": {"name": "r²SCAN", "program": "dft", "known_error": "In our tests on 74 crystals, 83 quadrupole couplings of various elements lay typically 10% from the measured ones, and within 25% four times in five, though small ones can be far off."}, "notes": ["The gradients are for atoms at rest. Vzz is the tensor's principal value of largest size. A coupling is the size of eQVzz/h, for the isotope's tabulated quadrupole moment Q (Stone, IAEA, INDC(NDS)-0833, 2021). A site's number counts its element's sites in the structure's order."], "caution": "Some of these results are doubtful; see the notes after them.", "values": {"sites": {"Ca": {"Vzz_1e21_V_per_m2": 0.27, "asymmetry": 0.69, "isotope": "43Ca", "quadrupole_coupling_size_MHz": 0.262, "highest_NQR_line_MHz": 0.053}, "Rh1": {"Vzz_1e21_V_per_m2": -1.1, "asymmetry": 0.47}, "Rh2": {"Vzz_1e21_V_per_m2": 1.14, "asymmetry": 0.76}, "Zn1": {"Vzz_1e21_V_per_m2": -1.33, "asymmetry": 0.17, "Vzz_axis": "along a", "isotope": "67Zn", "quadrupole_coupling_size_MHz": 3.94, "highest_NQR_line_MHz": 1.17}, "Zn2": {"Vzz_1e21_V_per_m2": 0.11, "asymmetry": 0.96, "Vzz_axis": "along b", "isotope": "67Zn", "quadrupole_coupling_size_MHz": 0.327, "highest_NQR_line_MHz": 0.087}, "Zn3": {"Vzz_1e21_V_per_m2": 1.06, "asymmetry": 0.57, "Vzz_axis": "along a", "isotope": "67Zn", "quadrupole_coupling_size_MHz": 3.13, "highest_NQR_line_MHz": 0.89}}}, "structure": {"cell": {"a": 4.307, "b": 6.146, "c": 12.861}, "sites": [["Ca", "2a", 0, 0, 0], ["Rh", "4h", 0, 0.2254, 0.5], ["Rh", "8l", 0, 0.2641, 0.1746], ["Zn", "2d", 0.5, 0, 0.5], ["Zn", "4i", 0, 0, 0.3299], ["Zn", "4j", 0.5, 0, 0.1601]], "relaxed_in": "r²SCAN", "starting_structure": "a calculated one from the Alexandria database"}, "ground_state": {"method": "r²SCAN", "program": "dft", "energy_above_hull_meV_per_atom": 87, "magnetic_order": "none"}, "notes_on_the_results": {"notes": ["At Zn2, a coarser mesh of k-points changes the gradient by 21%.", "At Ca, Rh1 and Rh2, a coarser mesh of k-points may change the gradient by up to a quarter, or by 0.04 × 10²¹ V/m² where it is small.", "Where the asymmetry is near 1, Vzz's sign and axis say little."]}, "run_times": {"this_property": ["r²SCAN single point with electric field gradients, 2 runs (12 atoms): 6 s (540 k-points) and 12 s (1,125 k-points) on 16 vCPUs (AMD EPYC)."]}}